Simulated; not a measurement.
{"formula": "AgScO2", "space_group": "R-3m", "property": "doping limits", "method": {"name": "r²SCAN supercells of the charged native defects, at one k-point, corrected for their size, and set against HSE06's band edges", "program": "VASP 6.6.1, with our DFT code for the band edges and the permittivity, and pydefect 0.10.1 for the correction", "known_error": "Where two crystals' limits differed by 0.75 eV or more, the one with the lower value had reached the higher measured carrier density in 26 of 26 p-type pairs, mostly against three oxides, and 36 of 47 n-type ones, and in wide gaps the limits can be too hopeful by 0.7 eV or more."}, "notes": ["The limits are from vacancies of Ag, Sc and O; interstitial Ag, Sc and O; the antisites O on Ag, O on Sc, Ag on O, Sc on O, Sc on Ag and Ag on Sc. Net charges are in brackets, with any spin. With its electrons paired, each is taken at its usual charges, or, if it has none, at growing charges of both signs, up to one that is too great for it, and beyond 4 only as far as its ions' full charges lead. Unpaired electrons are tried where one of those states has a level for them. A listed state needn't be the defect's stable one anywhere in the gap, and at a high charge may include carriers that the host traps beside it. The supercell has 64 atoms, and its images lie 9.7 Å apart. There, at one mean-value k-point, away from Γ, VASP relaxed 68 defect structures with PBEsol, and then, with r²SCAN, each defect's best at each charge that it held. A relaxation stops, often at its first step in the second functional, once it is predicted to gain under 4 meV more in the first or 8 meV in the second, and that gain is counted. One that runs out of steps may have up to 50 meV left. The size correction (after Kumagai and Oba) uses a static permittivity of 8.4 to 14.1 by axis.", "A limit is the Fermi level at which the first of these native defects costs nothing, and says nothing of whether a dopant dissolves or is shallow.", "The remaining notes are on the crystal's structure and ground state.", "r²SCAN puts Cu's and Ag's filled d levels too high, so such a compound's gap is typically 0.8 to 1.5 eV too narrow, and can close."], "caution": "Some of these results are doubtful; see the notes after them.", "values": {"host_band_gap_eV": 3.51, "p_type_limit_above_valence_band_eV": -0.57, "n_type_limit_below_conduction_band_eV": 1.15, "growth_for_these_limits": "the one that needs the least gas", "are_only_lower_bounds": true}, "structure": {"cell": {"a": 3.204, "c": 18.604}, "sites": [["Ag", "3a", 0, 0, 0], ["Sc", "3b", 0, 0, 0.5], ["O", "6c", 0, 0, 0.1116]], "relaxed_in": "r²SCAN", "starting_structure": "a calculated one from the Materials Project"}, "ground_state": {"method": "r²SCAN", "program": "our DFT code", "energy_above_hull_meV_per_atom": 0, "magnetic_order": "none"}, "notes_on_the_results": {"notes": ["Aligned by the mean electrostatic potential, HSE06's valence-band top lies 0.61 eV below r²SCAN's, and its conduction-band bottom 0.39 eV above r²SCAN's, whose gap is 2.51 eV with the supercell's settings. The chemical potentials are bounded by the crystal's competing phases, calculated in our DFT code with r²SCAN at 0 K, and by O₂ at 1000 K and 1 bar, with free energies from CODATA and the NIST-JANAF tables. Any lower form of its own formula is ignored.", "p-type limit: −0.57 eV, counted from the valence-band top into the gap, and so inside the band. Only with the Fermi level there would interstitial Ag (+) cost nothing. In a gap this wide, the error in that edge leaves it open whether p-type doping is hindered. This is with chemical potentials, counted from the elements at 0 K, of 0.00 eV for Ag, −8.60 eV for Sc and −0.70 eV for O, in equilibrium with elemental Ag and solid Sc₂O₃ from the Materials Project. By these energies the crystal can't form from O₂ at 1000 K and 1 bar (−1.10 eV for O), so the growth that needs the least of that gas is taken, whether or not it is the best. For p-type doping it is usually the worst.", "In that growth, with the Fermi level at the valence-band top, the formation energies, in the order in which the donors would pin it, are 0.57 eV for interstitial Ag (+), 1.92 eV for Ag on O (3+), 1.37 eV for the O vacancy (2+), 2.27 eV for interstitial Sc (3+), 2.19 eV for Sc on Ag (2+), 6.04 eV for Sc on O (5+), 2.56 eV for Ag on O (2+, spin 1/2), 6.10 eV for Sc on O (4+, spin 1/2), 6.53 eV for Sc on O (3+), 4.39 eV for interstitial Sc (2+, spin 1/2), 2.41 eV for the O vacancy (+, spin 1/2), 3.67 eV for Ag on O (+), 4.17 eV for Sc on Ag (+, spin 1/2), 8.75 eV for Sc on O (2+, spin 1/2), 4.39 eV for O on Ag (+), 6.88 eV for O on Sc (+, spin 1) and 11.06 eV for Sc on O (+). Interstitial Ag (+) has 3 O at 2.36 to 2.44 Å and 3 Ag at 2.58 Å, and 3 Ag atoms have moved 0.6 to 0.7 Å away from it.", "n-type limit: 1.15 eV, counted from the conduction-band bottom into the gap. With the Fermi level there, Ag on Sc (2−) costs nothing. This is in the same growth.", "In that growth, with the Fermi level at the conduction-band bottom, the formation energies, in the order in which the acceptors would pin it, are −2.29 eV for Ag on Sc (2−), −3.31 eV for the Sc vacancy (3−), −1.04 eV for the Ag vacancy (−), −0.74 eV for Ag on Sc (−, spin 1/2), −1.45 eV for O on Sc (3−), −2.37 eV for O on Sc (5−), −1.82 eV for O on Sc (4−, spin 1/2), −0.91 eV for interstitial O (2−), −1.09 eV for O on Ag (3−), −0.40 eV for O on Ag (2−, spin 1/2), −0.40 eV for the Sc vacancy (2−, spin 1/2), 0.16 eV for interstitial O (−, spin 1/2), 1.39 eV for O on Sc (2−, spin 1/2), 1.21 eV for O on Ag (−), 3.16 eV for O on Sc (−), 12.82 eV for Sc on O (2−, spin 1/2) and 13.08 eV for Sc on O (−). Ag on Sc (2−) has 6 O at 2.40 to 2.43 Å, where Sc had 6 O at 2.11 Å.", "HSE06 often falls short in a gap this wide. DD-RSH-CAM, a hybrid whose exact exchange follows the crystal's screening in r²SCAN, puts the band edges 4.2 eV apart, by our DFT code and without spin–orbit coupling. In oxides that is often 0.5 eV or more too wide. With its edges in place of HSE06's, the same defects would give a p-type limit of 0.04 eV and an n-type limit of 1.26 eV. In our tests on four oxides and nitrides, published n-type limits lay within about 0.2 eV of DD-RSH-CAM's, and three p-type ones between the two hybrids'.", "O on Ag (3+), O on Ag (2+), O on Sc (3+) and O on Sc (2+) are left out, since each doesn't hold that charge here, and takes electrons from the valence band or from distant atoms. Ag on O (−) and Sc on O (3−) are left out, since each doesn't hold that charge here, and gives electrons to the conduction band or to distant atoms. Whether a defect holds a charge was tested only in PBEsol or r²SCAN, so a state that is left out might be held with the Fermi level between r²SCAN's band edge and HSE06's. The p-type limit lies beyond r²SCAN's own band edge, so such a state could pin the Fermi level sooner. A hole or an electron in a wide orbital that is made of a band's own states is taken to move with that band's edge from r²SCAN to HSE06. The formation energies above include that change, which is 1.22 eV for O on Ag (+), 1.22 eV for O on Sc (+, spin 1), 0.61 eV for the Sc vacancy (2−, spin 1/2) and 0.61 eV for O on Sc (2−, spin 1/2).", "A separate study of Ag on Sc found a state at a charge of +2 that isn't counted here. In the same growth it would put the p-type limit at −0.26 eV, so the one that is given may be too hopeful."]}, "run_times": {"this_property": ["Our DFT code, r²SCAN single point (4 atoms, 196 k-points): 5 s on 4 vCPUs (AMD EPYC).", "Our DFT code, HSE06 single point with band energies, 2 runs (4 atoms, 196 k-points): 13 s (bands at 1 k-point) and 21 s (bands at 2 k-points) on 16 vCPUs (AMD EPYC).", "Our DFT code, r²SCAN single point with band energies (4 atoms, 432 k-points, bands at 4 k-points): 6 s on 4 vCPUs (AMD EPYC).", "Our DFT code, r²SCAN DFPT Γ-point phonons, permittivity and Born charges with their ground state (4 atoms, 196 k-points, further k-points of its own for the field's response): 20 s on 4 vCPUs (AMD EPYC).", "pydefect, finite-size charge corrections, 104 runs: 2 to 5 s each on 4 vCPUs, summing to 5.3 min.", "Our DFT code, r²SCAN DFPT permittivity and Born charges with their ground state (4 atoms, 196 k-points, further k-points of its own for the field's response): 12 s on 4 vCPUs (AMD EPYC).", "Our DFT code, RPA@r²SCAN dielectric matrix at one q-point with its ground state (4 atoms, 16 k-points, 495 empty bands, 150 eV screening cutoff): 4 s on 4 vCPUs (AMD EPYC).", "Our DFT code, DD-RSH-CAM single point (4 atoms, 196 k-points): 16 s on 16 vCPUs (AMD EPYC).", "Our DFT code, DD-RSH-CAM's screened stand-in single point with band energies, 2 runs (4 atoms, 196 k-points): 18 s (bands at 1 k-point) and 23 s (bands at 2 k-points) on 16 vCPUs (AMD EPYC).", "Its runs, timed or not, include those on the perfect crystal, and any on an element, but not those behind its hull of competing phases."]}}